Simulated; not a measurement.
{"material": "amorphous La₄₉Ti₂₃Zr₁₆Sc₁₂ oxide", "nominal_atomic_percent": {"La": 18.18, "O": 62.89, "Sc": 4.45, "Ti": 8.53, "Zr": 5.94}, "how_its_cells_were_made": "The learned potential PET-MAD-S 1.6 cooled 6 melts of about 100 atoms (starting temperature 3500 to 4000 K) at 77 to 88 K/ps, with its pressure corrected to DFT's, to 45% of their starting temperature, and then to 300 K in a few ps. VASP, in r²SCAN+rVV10 without spin, then relaxed each glass's atoms and volume at 0 K. Springs kept the hot anions from pairing. So fast a quench leaves more disorder than a real glass has, and the composition may really crystallise or unmix.", "cell": "Number 3 of 6. One cell's values scatter about the glass's.", "atoms_in_the_cell": {"La": 18, "O": 63, "Sc": 4, "Ti": 9, "Zr": 6}, "structure": {"method": "A learned potential's quench, last relaxed in r²SCAN+rVV10 by our DFT code.", "cubic_cell_side_angstrom": 11.218, "positions_angstrom": {"La": [[7.35, 1.14, 4.98], [7.7, 8.92, 7.58], [4.62, 3.04, 7.86], [0.91, 1.92, 1.92], [8.64, 2.12, 0.58], [7.39, 5.28, 10.14], [7.33, 5.55, 6.11], [4.45, 6.23, 2.21], [3.91, 10.89, 2.34], [6.54, 8.64, 3.85], [10.54, 0.01, 9.16], [10.5, 7.92, 5.58], [4.06, 3.18, 4.32], [4.69, 2.8, 0.41], [1.25, 5.15, 7.37], [1.1, 8.5, 1.23], [9.16, 6.38, 2.09], [6.36, 0.11, 9.63]], "O": [[2.69, 3.1, 6.4], [5.07, 4.39, 9.73], [1.14, 0.97, 10.67], [0.08, 3.84, 5.85], [3.32, 6.39, 8.41], [0.05, 1.54, 4.39], [2.91, 4.82, 3.34], [0.25, 0.15, 6.95], [2.46, 7.45, 2.92], [6.75, 6.1, 3.15], [5.07, 8.71, 1.52], [6.1, 7.19, 7.6], [9.1, 6.97, 7.65], [9.99, 0.74, 1.97], [6.72, 8.88, 10.15], [3.26, 7.45, 10.84], [8.31, 2.62, 3.21], [3.83, 0.08, 7.41], [4.07, 9.7, 4.41], [4.67, 7.15, 5.03], [4.21, 9.51, 9.64], [7.98, 4.43, 1.17], [2.22, 0.5, 5.36], [7.59, 10.82, 3.2], [10.26, 9.48, 1.04], [8.98, 2.44, 6.13], [0.02, 3.97, 3.0], [0.66, 2.52, 8.26], [8.39, 0.09, 8.04], [10.77, 7.14, 3.56], [3.2, 8.47, 6.93], [8.05, 7.96, 5.41], [0.44, 6.13, 1.42], [6.39, 1.69, 7.44], [6.42, 3.61, 4.77], [0.49, 3.41, 0.08], [2.17, 4.49, 9.55], [3.23, 1.92, 2.26], [5.47, 3.86, 2.35], [5.52, 6.54, 11.0], [4.84, 5.03, 6.59], [0.74, 7.48, 10.28], [3.32, 4.9, 0.55], [10.74, 5.4, 9.23], [1.63, 10.06, 8.95], [6.74, 2.29, 10.38], [1.44, 10.78, 2.82], [5.02, 1.0, 4.63], [8.15, 8.58, 1.98], [6.29, 10.22, 5.97], [9.47, 2.14, 9.61], [0.53, 7.54, 7.75], [4.72, 0.44, 0.12], [8.82, 5.01, 4.28], [8.21, 11.01, 11.08], [2.59, 10.14, 0.58], [1.21, 9.32, 5.3], [10.15, 10.08, 4.12], [3.26, 2.01, 9.7], [9.59, 9.02, 9.33], [8.97, 6.92, 10.88], [1.47, 6.45, 5.32], [7.58, 4.24, 8.07]], "Sc": [[2.81, 8.04, 4.87], [2.33, 8.12, 9.04], [0.76, 5.38, 10.85], [2.03, 10.29, 6.97]], "Ti": [[5.0, 8.38, 10.95], [9.28, 10.37, 2.52], [4.5, 6.83, 6.91], [10.4, 7.21, 9.01], [0.68, 10.91, 4.39], [3.82, 5.65, 10.2], [7.11, 4.2, 3.11], [4.6, 10.86, 5.77], [1.45, 2.67, 9.85]], "Zr": [[1.0, 1.99, 6.27], [8.26, 2.32, 8.01], [1.14, 5.73, 3.37], [9.93, 3.33, 4.41], [2.97, 11.13, 10.17], [8.54, 8.97, 11.16]]}}, "density": {"method": "The volume that VASP's r²SCAN+rVV10 gave after the learned potential's quench.", "known_error": "It was 4% from the measured density (root mean square) in 45 oxide glasses and dense films.", "g_per_cm3": 5.49}, "thermal_conductivity": {"method": "Calculated by the harmonic theory of Allen and Feldman, in r²SCAN+rVV10 without spin, by our plane-wave PAW DFT code. That relaxed the cell's atoms again at its volume, to 0.003 eV/Å, and found its force constants by perturbation theory, at 500 eV and Γ. They were interpolated to 4×4×4 wavevectors, with the long-ranged forces of the Born charges. A mode's diffusivity sums its couplings to the others by the heat flux, and we gave that sum's delta function a Gaussian's standard deviation of 1 meV, which is four spacings of the lower half of the modes. The modes have Bose–Einstein statistics, and the structure is frozen at every temperature. Anharmonicity, the long free paths of sound waves, any electrons' heat and a film's interfaces are left out.", "known_error": "It usually reads low, and it failed its check on films. For about 55 bulk oxide glasses at room temperature, it gave a median 0.8 of the measured value, and 0.65 to 1.1 for eight in ten. About a quarter of those were measured as diffusivities, which we multiplied by our own heat capacities. For 19 oxide and nitride films the median was 0.8 too, but that range was 0.5 to 1.6, and it predicted the changes between one laboratory's films no better than assuming none. In–Zn and In–Ga–Zn oxides read 0.45 to 0.75, and no oxide of Hf or Zr could be checked. Other temperatures are nearly unchecked, and the cold values can be much lower still, as Si₃N₄'s was at 100 K.", "cautions": ["Some of these results are doubtful; see the notes after them."], "at_300_k_w_per_m_k": 0.841, "along_x_y_and_z_at_300_k_w_per_m_k": [0.816, 0.894, 0.813], "by_temperature_w_per_m_k": {"100 K": 0.423, "150 K": 0.586, "200 K": 0.703, "250 K": 0.784, "300 K": 0.841, "400 K": 0.91, "500 K": 0.947, "600 K": 0.969}, "notes_on_the_results": {"cautions": ["In this cell, some interpolated modes away from Γ are imaginary, and are left out."]}}, "dielectric_response": {"method": "Perturbation theory in r²SCAN+rVV10 by our DFT code, on a shifted 2×2×2 mesh, with the ions' part from the harmonic modes at Γ. One soft mode can dominate that part in a cell.", "known_error": "These weren't themselves checked against measurements. In 356 oxide cells both constants were a median 2% above those of a method in VASP, whose static constant erred by about 25% against measured oxides. That one was 1.6 to 1.8 times too high for five of nine films with much La or Zr, and only 0.4 to 0.6 of the four highest measured constants, those of Nb₂O₅, SrTa₂O₆, LaLuO₃ and a bismuth borate.", "electronic_dielectric_constant": 4.51, "static_dielectric_constant": 24.4, "mean_born_charges_e": {"La": 4.25, "O": -2.58, "Sc": 3.72, "Ti": 4.5, "Zr": 5.1}}, "run_times": ["r²SCAN+rVV10 relaxation, perturbation theory with a field and Allen–Feldman sums in our DFT code (100 atoms): 616 s on 16 vCPUs (AMD EPYC)."]}